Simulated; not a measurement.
{"formula": "BaLa2In2S7", "space_group": "Pbam", "property": "relaxed structure and ground state", "method": {"name": "r²SCANh", "program": "dft", "in_general": "The crystal is relaxed with density functional theory in a plane-wave PAW code, using r²SCANh, a hybrid of r²SCAN with a tenth of exact exchange, with spin. DFT starts from a learned potential's guess (PET-MAD or PET-OMat) where that lies near the starting structure, and from the starting structure too where the guess goes far. A few collinear magnetic orders are tried wherever a moment survives, and the relaxation keeps the starting symmetry unless such an order lowers it. All this is at 0 K, for perfectly ordered crystals, without zero-point energy, spin–orbit coupling, a Hubbard U or long-range dispersion forces. Here r²SCAN relaxes each crystal first and searches its magnetic orders. r²SCANh then relaxes it again on a coarser k-mesh, and its energy is corrected to the usual mesh by the change that r²SCAN shows between the two. That leaves an error of about 2 meV per atom in an insulator, and up to 20 in a metal. Where both functionals give a crystal no moments and a gap of over 0.15 eV, and r²SCAN shows that the coarser mesh displaces its structure, that is corrected in the same way."}, "values": {"volume_Å3_per_atom": 24.81, "density_g_per_cm3": 4.85, "formation_energy_eV_per_atom": -1.879, "band_gap_eV": 2.35, "least_direct_gap_eV": 2.35, "magnetic_order": "none"}, "structure": {"cell": {"a": 11.671, "b": 12.496, "c": 4.083}, "sites": [["Ba", "2a", 0, 0, 0], ["La", "4g", 0.1193, 0.3553, 0], ["In", "4h", 0.2094, 0.6214, 0.5], ["S", "2d", 0, 0.5, 0.5], ["S", "4g", 0.1407, 0.7135, 0], ["S", "4h", 0.086, 0.1944, 0.5], ["S", "4h", 0.2138, 0.9376, 0.5]], "relaxed_in": "r²SCANh", "starting_structure": "a calculated one from the Open Quantum Materials Database", "before_relaxation": {"space_group": "Pbam", "cell": {"a": 11.69, "b": 12.489, "c": 4.09}, "sites": [["Ba", "2a", 0, 0, 0], ["La", "4g", 0.1188, 0.3562, 0], ["In", "4h", 0.2098, 0.622, 0.5], ["S", "2d", 0, 0.5, 0.5], ["S", "4g", 0.1402, 0.7166, 0], ["S", "4h", 0.0841, 0.1959, 0.5], ["S", "4h", 0.2139, 0.9366, 0.5]]}}, "notes_on_the_results": {"notes": ["Relaxed BaLa₂In₂S₇: space group Pbam, 24 atoms in the primitive cell, 24.81 Å³ per atom, 4.85 g/cm³", "Neighbours: Ba has 10 S (4 at 3.32, 4 at 3.33 and 2 at 3.94 Å). La has 8 S at 2.89 to 3.31 Å. In has 5 S (4 at 2.47 to 2.56 and 1 at 2.88 Å). S1 has 2 In at 2.88 Å and 4 La at 3.06 Å. S2 has 2 In at 2.48 Å (111° apart), 2 La at 3.15 and 3.31 Å and 1 Ba at 3.94 Å. S3 and S4 have 1 In at 2.47 to 2.56 Å, 2 La at 2.89 to 3.00 Å and 2 Ba at 3.32 to 3.33 Å.", "Formation energy: −1.879 eV per atom, from bcc Ba (space group Im-3m), double hcp La (space group P6_3/mmc), tetragonal In (space group I4/mmm) and orthorhombic S₈ (space group Fddd).", "Magnetism: no moments.", "r²SCAN had relaxed the crystal to 24.89 Å³ per atom.", "Band gap (r²SCANh): 2.35 eV, direct, at Γ. On this structure r²SCAN's gap is 1.80 eV, and direct."]}, "run_times": {"this_calculation": ["The learned potential PET-MAD, first guess at the structure, which DFT may not use (24 atoms): 12 s on 4 vCPUs (AMD EPYC).", "r²SCAN single point, 2 runs (24 atoms): 21 s (12 k-points) and 41 s (20 k-points, spin-polarised) on 4 vCPUs (Intel Xeon).", "r²SCAN single point, 2 runs (24 atoms, 84 k-points): 9 to 14 s each on 16 vCPUs.", "r²SCAN relaxation (24 atoms, 20 k-points, 6 steps): 14 s on 16 vCPUs (Intel Xeon).", "r²SCANh relaxation (24 atoms, 12 k-points, 6 steps): 97 s on 16 vCPUs (Intel Xeon).", "r²SCAN single point with band energies (24 atoms, 20 k-points, bands at 54 k-points): 18 s on 16 vCPUs (AMD EPYC).", "r²SCAN single point with band energies (24 atoms, 20 k-points, bands at 4 k-points): 30 s on 4 vCPUs (Intel Xeon).", "r²SCANh single point with band energies (24 atoms, 24 k-points, bands at 1 k-point): 23 s on 32 vCPUs (AMD EPYC).", "Together these used 60 vCPU-minutes."]}}